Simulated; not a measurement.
{"formula": "CuMoF6", "space_group": "P-1", "property": "surface energy and band edges", "of": {"face": "(0 1 0)", "termination": "F, with F at 1.24 Å and F at 1.32 Å beneath it as cut"}, "method": {"name": "r²SCAN+U (U = 2.7 eV on Mo) on a slab, with HSE06 for the band edges that are marked so", "program": "dft", "known_error": "Magnets with a gap are untested, and on ten faces of other crystals ionisation energies were on average 0.8 eV too low in r²SCAN and 0.4 eV off in HSE06, and up to 1.7 and 1.1 too low. No slab in those tests had a U."}, "notes": ["The slab was started in the crystal's magnetic order, and no other was tried at the face.", "The moments are sizes, for each element's outermost atoms, however deep those lie. Each is within a sphere whose radius is about 0.4 of its atom's shortest bond, so a change in that bond at the face changes the value by that alone.", "The cut breaks 7.4 Cu–F (2.20 Å) bonds per nm², for the two new faces together.", "In the slab's middle, the orbitals that have a U started from the crystal's own filling. Near its faces they went on from a thinner slab's, which had started from that too. The free atoms were slightly shaken. The outer ions' other fillings weren't searched, and one may lie lower.", "The slab is bare and stoichiometric. A learned potential (PET-OMat) chose its cut and starting positions, from which r²SCAN+U relaxed it, with its middle held. A reconstruction may have been missed.", "The remaining notes are on the crystal's structure and ground state.", "The gap in r²SCAN+U may be too narrow, but a U on Mo or W can also open a gap in a crystal that is really a metal.", "r²SCAN+U can choose the wrong magnetic order, or give one to a crystal that really has none."], "caution": "Some of these results are doubtful; see the notes after them.", "values": {"surface_energy_J_per_m2": 0.2, "ionisation_energy_eV": 7.57, "electron_affinity_eV": 6.6, "ionisation_energy_hse06_eV": 7.83, "electron_affinity_hse06_eV": 5.65, "gap_at_face_eV": 0.97, "tensile_surface_stress_averaged_over_directions_N_per_m": 0.4, "outer_atoms_move_out_from_slab_middle_A": {"F": -0.02}, "moment_within_spheres_of_topmost_atoms_μB": {"Cu": 0.73, "Mo": 0.98}, "their_moment_within_spheres_in_the_crystal_μB": {"Cu": 0.75, "Mo": 1.06}}, "structure": {"cell": {"a": 4.937, "b": 5.078, "c": 5.443, "alpha": 62.43, "beta": 88.78, "gamma": 61.73}, "sites": [["Cu", "1a", 0, 0, 0], ["Mo", "1f", 0.5, 0, 0.5], ["F", "2i", 0.1234, 0.1227, 0.2601], ["F", "2i", 0.2405, 0.1438, 0.7559], ["F", "2i", 0.4113, 0.4669, 0.2615]], "relaxed_in": "r²SCAN+U (U = 2.7 eV on Mo)", "starting_structure": "a calculated one from the Materials Project", "slab": {"atoms": 40, "thickness_A": 19.2, "surface_cell": {"a": 4.94, "b": 5.44, "gamma": 91.2}}}, "ground_state": {"method": "r²SCAN+U", "program": "dft", "energy_above_hull_meV_per_atom": 0, "magnetic_order": "ferrimagnetic"}, "notes_on_the_results": {"notes": ["In HSE06 the crystal and the slab may have their open shells in different states, so its band edges are less sure."]}, "run_times": {"this_property": ["The learned potential PET-OMat, first guess at the structure, which DFT may not use (8 atoms): 10 s on 4 vCPUs (Intel Xeon).", "The learned potential PET-OMat, screening and relaxations of candidate slabs, 3 runs (at most 96 atoms): from 92 s (1 face) to 6.1 min (16 faces) on 16 vCPUs (AMD EPYC), summing to 10 min.", "r²SCAN+U relaxation in a fixed cell, 8 runs (spin-polarised): from 26 s (8 atoms, 300 k-points, 7 steps) to 10 min (48 atoms, 15 k-points, cell with vacuum, 18 steps) on 16 vCPUs (AMD EPYC), summing to 27 min.", "r²SCAN+U single point, 10 runs (spin-polarised): from 11 s (8 atoms, 324 k-points) to 4.8 min (80 atoms, 24 k-points, cell with vacuum) on 16 vCPUs (AMD EPYC), summing to 11 min.", "r²SCAN+U single point with band energies, 2 runs (spin-polarised, cell with vacuum): 3.1 min (40 atoms, 36 k-points, bands at 38 k-points) and 5.6 min (80 atoms, 24 k-points, bands at 22 k-points) on 16 vCPUs (AMD EPYC).", "r²SCAN+U single point with band energies, 2 runs (8 atoms, bands at 1 k-point, spin-polarised): 19 s (80 k-points) and 28 s (180 k-points) on 4 vCPUs (AMD EPYC).", "HSE06 single point with band energies (8 atoms, 80 k-points, bands at 4 k-points, spin-polarised): 38 s on 16 vCPUs (AMD EPYC).", "HSE06 single point, 2 runs (spin-polarised, cell with vacuum): 19 min (24 atoms, 12 k-points) and 68 min (48 atoms, 6 k-points) on 16 vCPUs (AMD EPYC).", "Together these used 39 vCPU-hours.", "These runs were for 3 cuts of its faces together."]}}